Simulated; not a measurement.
{"material": "ZrO2 with La on 12.5% of the cation sites and compensating vacancies on 3.12% of the O sites, with the dopants filling adjacent cation planes in turn, normal to the polar phase's b axis, stress-free", "wanted": "its permittivity, stiffness and piezoelectric constants", "series": ["ZrO2 with 4 La on cation sites and 2 anion vacancies, in a cell of 32 formula units, stress-free: the dopants' arrangement changes", "ZrO2 with 4 X on cation sites and 2 anion vacancies, in a cell of 32 formula units, with the dopants filling adjacent cation planes in turn, normal to the polar phase's b axis, stress-free: the element X changes", "ZrO2 with 2n La on cation sites and n anion vacancies, in a cell of 32 formula units, with the dopants filling adjacent cation planes in turn, normal to the polar phase's b axis, stress-free: the number n changes"], "method": "Plane-wave PAW DFT in our DFT code, at 0 K, in a neutral periodic cell of 32 formula units, Zr28La4O62, with a smooth cutoff centred at 570 eV (510 in HSE06). Structures were searched with the learned potential PET-MAD, and relaxed on the forces of r²SCAN+rVV10. Vacancies and guest anions are on the lowest sites that a search of each stress-free phase found. The search for the tetragonal phase leans against forms in which Hf and Zr lose their eighth bond, so such a form can lie lower. The cell's edges are relaxed and its angles held, but for the monoclinic one. Values in r²SCAN, PBEsol, LDA and HSE06 are each relaxed again in that functional, on its own lattice. Gaps are between the last filled and the first empty level on four k-points that include Γ, after a search for lower electronic states. Optical permittivities and Born charges are by perturbation theory, on k-points that our DFT code refines. The ions' harmonic response, the stiffness and the Berry phases are by finite differences on the k-point (¼, ¼, ¼), and in HSE06 on those four points.", "definitions": "Permittivities are relative and at fixed strain, stiffnesses are at fixed field, and piezoelectric constants are the proper ones. All are those of one domain, with no part from moving walls, hopping defects or a change of phase. Axes 1, 2 and 3 are x, y and z, which lie along or near each cell's a, b and c. In the polar phase a is the long axis, and c points along the polarisation as counted from the fluorite structure. The tetragonal phase has a cell like the fluorite's, and its fourfold axis is that of its largest shift, which is usually a. d33f is along c, with the plane across it clamped. A mean is a third of the trace. The effective polar frequency is that at which one vibration with all the Born charges' strength would give the ions' part of the permittivity. The shifts are means along axis 3, for a field or a strain along it, and linearity is tested only there. Coordinations are Hoppe's effective ones.", "known_errors": ["Mean errors of r²SCAN+rVV10 against measurements at room temperature, with marks that were set beforehand: monoclinic and polar fluorites' static permittivity, 17% on 4 values (mark 25%); bulk yttria-stabilised zirconia's static permittivity, 21% on 4 values (mark 20%) and 44% on 1 change with doping, which misses; doped tetragonal and cubic films' static permittivity, 41% on 6 values (mark 25%), which misses; yttria-stabilised zirconia's optical permittivity, 9% on 1 value (mark 10%).", "For HfO2 and its alloys alone, the sizes were off by these amounts: static permittivity −31 to +145% (8 values).", "For ZrO2 and its alloys alone, the sizes were off by these amounts: static permittivity −11 to +27% (6 values); optical permittivity +9% (1 value).", "Laboratories differ by up to about half on these permittivities. Stiffnesses, piezoelectric constants, strained films and uncompensated vacancies weren't checked against measurements.", "Against denser k-meshes, in one or two doped cells, the semilocal permittivities, stiffnesses and e33 moved by 0.2% at most, and the shears' e by under 2%, but the one k-point splits tetragonal HfO2's two equal principal values by up to 6%.", "In 16 polar cells VASP, along our DFT code's patterns of shifts, differed on average by 2.9% in the ions' part of ε33, 3.7% in e33 and 0.6% in C33.", "In 3 doped hafnias, the standard deviation between two or three quasi-random arrangements was 0 to 2% in the monoclinic phase's mean static permittivity, 1 to 5% in the polar one's, 18 to 39% in the tetragonal one's and 7 to 43% in e33.", "In 5 doped zirconias, the standard deviation between two or three quasi-random arrangements was 0 to 1% in the monoclinic phase's mean static permittivity, 1 to 10% in the polar one's, 2 to 7% in the tetragonal one's and 3 to 32% in e33."], "doubts": ["Some of these results are doubtful; see the notes after them."], "phases": {"polar orthorhombic (Pca2₁)": {"mean_static_permittivity": {"r²SCAN+rVV10": 31.9, "PBEsol": 31.1, "LDA": 31.4}, "static_permittivity_11_22_33": {"r²SCAN+rVV10": [27.3, 27.4, 41.1], "PBEsol": [27.2, 29.1, 36.9], "LDA": [25.5, 27.2, 41.6]}, "mean_optical_permittivity": {"r²SCAN+rVV10": 4.94, "PBEsol": 5.39, "LDA": 5.38}, "e33_C_per_m2": {"r²SCAN+rVV10": -1.43, "PBEsol": -1.1, "LDA": -0.49}, "e31_C_per_m2": {"r²SCAN+rVV10": -0.02, "PBEsol": -0.39, "LDA": 1.28}, "e32_C_per_m2": {"r²SCAN+rVV10": -1.87, "PBEsol": -1.44, "LDA": -1.4}, "e15_C_per_m2": {"r²SCAN+rVV10": -0.44, "PBEsol": -0.32, "LDA": -0.26}, "e24_C_per_m2": {"r²SCAN+rVV10": 0.54, "PBEsol": 0.57, "LDA": 0.64}, "d33_pm_per_V": {"r²SCAN+rVV10": -3.3, "PBEsol": -2.2, "LDA": 0.0}, "d31_pm_per_V": {"r²SCAN+rVV10": 4.6, "PBEsol": 1.5, "LDA": 15.2}, "d32_pm_per_V": {"r²SCAN+rVV10": -6.2, "PBEsol": -4.1, "LDA": -10.6}, "d15_pm_per_V": {"r²SCAN+rVV10": -8.8, "PBEsol": -6.0, "LDA": -8.7}, "d24_pm_per_V": {"r²SCAN+rVV10": 7.0, "PBEsol": 7.8, "LDA": 8.6}, "d33f_pm_per_V": {"r²SCAN+rVV10": -4.02, "PBEsol": -3.18, "LDA": 0.05}, "C11_C22_C33_GPa": {"r²SCAN+rVV10": [298, 343, 348], "PBEsol": [294, 336, 340], "LDA": [309, 362, 357]}, "C23_C13_C12_GPa": {"r²SCAN+rVV10": [125, 109, 132], "PBEsol": [125, 105, 127], "LDA": [140, 112, 151]}, "C44_C55_C66_GPa": {"r²SCAN+rVV10": [77, 60, 82], "PBEsol": [73, 60, 79], "LDA": [79, 51, 82]}, "Hill_bulk_and_shear_moduli_GPa": {"r²SCAN+rVV10": [190, 83], "PBEsol": [186, 81], "LDA": [198, 78]}, "gap_eV": {"r²SCAN+rVV10": 3.88, "PBEsol": 3.51, "LDA": 3.5}, "lattice_constants_A": {"r²SCAN+rVV10": [5.3, 5.149, 5.163], "PBEsol": [5.283, 5.137, 5.149], "LDA": [5.232, 5.103, 5.108]}, "no_value": {"r²SCAN": "It distorted past our own limits for counting it as that phase, or changed its variant. It ended 0.37 Å rms from the pure polar phase, with 9 atoms over 0.7 Å from its sites, and 44% of the way to the antipolar phase.", "HSE06": "It distorted past our own limits for counting it as that phase, or changed its variant. It ended 0.37 Å rms from the pure polar phase, with 9 atoms over 0.7 Å from its sites, and 45% of the way to the antipolar phase."}, "what_explains_them_in_r²SCAN+rVV10": {"volume_per_cation_site_A3": 35.22, "density_g_per_cm3": 6.043, "by_element": {"La": {"coordination": 6.9, "bond_A": 2.402, "bader_charge_e": 2.13, "mean_born_charge_e": 4.29, "shift_against_O_pm_per_MV_per_cm": -0.5, "shift_against_O_pm_per_percent_of_strain": 2.47}, "Zr": {"coordination": 6.5, "bond_A": 2.144, "bader_charge_e": 2.68, "mean_born_charge_e": 5.32, "shift_against_O_pm_per_MV_per_cm": 5.2, "shift_against_O_pm_per_percent_of_strain": -8.03}, "O": {"coordination": 3.3, "bond_A": 2.159, "bader_charge_e": -1.35, "mean_born_charge_e": -2.68}}, "largest_shear_stress_that_the_held_shape_leaves_GPa": 0.8, "anions'_mean_polar_shift_A": 0.24, "vacancies'_and_guest_anions'_sites": [{"what": "anion vacancy", "bonded_sites": ["La", "La", "Zr"], "nearest_dopant_A": 2.2, "nearest_vacancy_A": 3.0}, {"what": "anion vacancy", "bonded_sites": ["La", "Zr", "Zr"], "nearest_dopant_A": 2.1, "nearest_vacancy_A": 3.0}], "effective_polar_frequency_per_cm": 252, "ions'_part_of_the_permittivity_33": {"linear": 36.1, "between fields of ±1 MV/cm": 92.2}, "with_the_ions_clamped": {"e33_C_per_m2": 0.5, "C33_GPa": 399}, "ions'_part_of_e33_C_per_m2": {"linear": -1.93, "between strains of ±0.5%": -11.75}}}, "tetragonal (P4₂/nmc)": {"mean_static_permittivity": {"r²SCAN+rVV10": 28.4, "r²SCAN": 29.2, "PBEsol": 29.8, "LDA": 28.9, "HSE06": 28.2}, "static_permittivity's_principal_values": {"r²SCAN+rVV10": [23.9, 29.0, 32.3], "r²SCAN": [24.6, 30.2, 32.9], "PBEsol": [25.4, 30.3, 33.6], "LDA": [24.1, 28.3, 34.4], "HSE06": [23.9, 29.1, 31.5]}, "mean_optical_permittivity": {"r²SCAN+rVV10": 4.99, "r²SCAN": 4.96, "PBEsol": 5.44, "LDA": 5.43, "HSE06": 4.62}, "Hill_bulk_and_shear_moduli_GPa": {"r²SCAN+rVV10": [200, 77]}, "gap_eV": {"r²SCAN+rVV10": 4.2, "r²SCAN": 4.21, "PBEsol": 3.7, "LDA": 3.7, "HSE06": 5.39}, "lattice_constants_A": {"r²SCAN+rVV10": [5.206, 5.181, 5.161], "r²SCAN": [5.223, 5.194, 5.173], "PBEsol": [5.188, 5.166, 5.147], "LDA": [5.141, 5.126, 5.108], "HSE06": [5.205, 5.177, 5.157]}, "share_of_Hf_and_Zr_with_eight_bonds_of_those_that_vacancies_allow": {"r²SCAN+rVV10": 0.29, "r²SCAN": 0.29, "PBEsol": 0.29, "LDA": 0.33, "HSE06": 0.29}, "what_explains_them_in_r²SCAN+rVV10": {"volume_per_cation_site_A3": 34.8, "density_g_per_cm3": 6.116, "by_element": {"La": {"coordination": 7.7, "bond_A": 2.451, "bader_charge_e": 2.15, "mean_born_charge_e": 4.26, "shift_against_O_pm_per_MV_per_cm": 1.0}, "Zr": {"coordination": 6.6, "bond_A": 2.149, "bader_charge_e": 2.68, "mean_born_charge_e": 5.36, "shift_against_O_pm_per_MV_per_cm": 1.1}, "O": {"coordination": 3.3, "bond_A": 2.166, "bader_charge_e": -1.35, "mean_born_charge_e": -2.7}}, "largest_shear_stress_that_the_held_shape_leaves_GPa": 1.5, "anions'_mean_tetragonal_shift_along_a_b_c_A": [0.19, 0.02, 0.04], "vacancies'_and_guest_anions'_sites": [{"what": "anion vacancy", "bonded_sites": ["La", "La", "Zr", "Zr"], "nearest_dopant_A": 2.1, "nearest_vacancy_A": 6.4}, {"what": "anion vacancy", "bonded_sites": ["La", "Zr", "Zr", "Zr"], "nearest_dopant_A": 2.1, "nearest_vacancy_A": 6.4}], "effective_polar_frequency_per_cm": 273, "ions'_part_of_the_permittivity_33": {"linear": 26.7, "between fields of ±1 MV/cm": 26.9}}}, "monoclinic (P2₁/c)": {"mean_static_permittivity": {"r²SCAN+rVV10": 21.7, "r²SCAN": 22.4, "PBEsol": 22.6, "LDA": 21.0, "HSE06": 21.7}, "static_permittivity's_principal_values": {"r²SCAN+rVV10": [18.9, 22.3, 23.9], "r²SCAN": [19.4, 23.1, 24.5], "PBEsol": [19.8, 23.3, 24.7], "LDA": [18.5, 21.6, 23.0], "HSE06": [19.0, 22.3, 23.6]}, "mean_optical_permittivity": {"r²SCAN+rVV10": 4.81, "r²SCAN": 4.77, "PBEsol": 5.22, "LDA": 5.23, "HSE06": 4.44}, "Hill_bulk_and_shear_moduli_GPa": {"r²SCAN+rVV10": [174, 77]}, "gap_eV": {"r²SCAN+rVV10": 3.76, "r²SCAN": 3.87, "PBEsol": 3.41, "LDA": 3.33, "HSE06": 5.02}, "lattice_constants_A": {"r²SCAN+rVV10": [5.345, 5.211, 5.248], "r²SCAN": [5.372, 5.232, 5.249], "PBEsol": [5.33, 5.204, 5.236], "LDA": [5.276, 5.162, 5.204], "HSE06": [5.361, 5.226, 5.227]}, "what_explains_them_in_r²SCAN+rVV10": {"angles_deg": [90.0, 90.0, 97.3], "volume_per_cation_site_A3": 36.25, "density_g_per_cm3": 5.873, "by_element": {"La": {"coordination": 6.2, "bond_A": 2.387, "bader_charge_e": 2.13, "shift_against_O_pm_per_MV_per_cm": 0.78}, "Zr": {"coordination": 6.5, "bond_A": 2.139, "bader_charge_e": 2.67, "mean_born_charge_e": 5.26, "shift_against_O_pm_per_MV_per_cm": 0.67}, "O": {"coordination": 3.3, "bond_A": 2.153, "bader_charge_e": -1.34, "mean_born_charge_e": -2.65}}, "vacancies'_and_guest_anions'_sites": [{"what": "anion vacancy", "bonded_sites": ["La", "La", "Zr"], "nearest_dopant_A": 2.0, "nearest_vacancy_A": 4.0}, {"what": "anion vacancy", "bonded_sites": ["La", "Zr", "Zr"], "nearest_dopant_A": 2.1, "nearest_vacancy_A": 4.0}], "effective_polar_frequency_per_cm": 315, "ions'_part_of_the_permittivity_33": {"linear": 17.4, "between fields of ±1 MV/cm": 17.4}}}}, "changes": {"from": "ZrO2 with La on 12.5% of the cation sites and compensating vacancies on 3.12% of the O sites, stress-free", "the polar phase's mean static permittivity": {"methods_agree_on_the_sign": "no", "note": "In at least one method the other case's polar cell is far from its pure phase."}, "the polar phase's e33, in C/m²": {"PBEsol": -0.8, "LDA": -0.3, "methods_agree_on_the_sign": "yes", "note": "In at least one method the other case's polar cell is far from its pure phase."}, "the polar phase's d33 with its plane clamped, in pm/V": {"methods_agree_on_the_sign": "no", "note": "In at least one method the other case's polar cell is far from its pure phase."}, "the tetragonal phase's mean static permittivity": {"r²SCAN+rVV10": -12.3, "r²SCAN": -13.9, "PBEsol": -12.6, "LDA": -4.7, "HSE06": -8.5, "methods_agree_on_the_sign": "yes", "note": "In at least one method the other case's tetragonal cell is far from its pure phase."}, "the monoclinic phase's mean static permittivity": {"r²SCAN+rVV10": 0.7, "r²SCAN": 0.9, "PBEsol": 0.8, "LDA": 0.6, "HSE06": 0.9, "methods_agree_on_the_sign": "yes"}}, "r²SCAN+rVV10_structure_of_the_polar_phase": {"cell_A": [[10.6, 0.0, 0.0], [0.0, 10.299, 0.0], [0.0, 0.0, 10.325]], "fractional_positions": {"La": "0.9976 0.0014 0.9877; 0.9997 0.9981 0.5178; 0.7545 0.9952 0.2476; 0.2496 0.0053 0.2492", "Zr": "0.0161 0.7456 0.7473; 0.0090 0.7534 0.2483; 0.9834 0.4964 0.9984; 0.9802 0.4858 0.4997; 0.0089 0.2675 0.7623; 0.0244 0.2896 0.2479; 0.7594 0.9836 0.7415; 0.7369 0.7557 0.9981; 0.7389 0.7547 0.4977; 0.7607 0.4887 0.7500; 0.7630 0.4943 0.2487; 0.7295 0.2572 0.0047; 0.7263 0.2581 0.5038; 0.4866 0.9843 0.9975; 0.4826 0.9852 0.5026; 0.5152 0.7534 0.7497; 0.5107 0.7562 0.2477; 0.4861 0.4910 0.9973; 0.4868 0.4944 0.5036; 0.5142 0.2510 0.7530; 0.5152 0.2651 0.2556; 0.2654 0.9815 0.7586; 0.2350 0.7502 0.0003; 0.2373 0.7511 0.4928; 0.2657 0.4861 0.7480; 0.2699 0.4999 0.2486; 0.2391 0.2595 0.0018; 0.2527 0.2602 0.4915", "O": "0.8585 0.8561 0.8679; 0.8766 0.8344 0.6304; 0.8706 0.8472 0.3782; 0.8785 0.8397 0.1211; 0.9279 0.5827 0.8192; 0.8125 0.5791 0.5665; 0.9324 0.5792 0.3228; 0.8136 0.5875 0.0678; 0.8643 0.3483 0.8752; 0.8861 0.3489 0.6247; 0.8667 0.3418 0.3736; 0.8891 0.3699 0.1253; 0.9380 0.0856 0.7586; 0.7988 0.0858 0.5501; 0.8414 0.1265 0.0851; 0.6141 0.8866 0.8677; 0.6345 0.8866 0.6212; 0.6019 0.8847 0.3801; 0.6260 0.8801 0.1138; 0.6793 0.6498 0.8207; 0.5678 0.6552 0.5740; 0.6850 0.6609 0.3161; 0.5680 0.6480 0.0722; 0.6142 0.3872 0.8761; 0.6317 0.3884 0.6292; 0.6157 0.4045 0.3770; 0.6341 0.3887 0.1278; 0.6831 0.1477 0.8339; 0.5597 0.1510 0.5858; 0.6627 0.1720 0.3391; 0.5784 0.1437 0.0910; 0.3694 0.8466 0.8757; 0.3885 0.8618 0.6293; 0.3682 0.8522 0.3825; 0.3865 0.8528 0.1207; 0.4303 0.5843 0.8190; 0.3161 0.5853 0.5741; 0.4324 0.5952 0.3267; 0.3218 0.5886 0.0725; 0.3632 0.3505 0.8692; 0.3886 0.3530 0.6212; 0.3680 0.3668 0.3704; 0.3867 0.3551 0.1210; 0.4300 0.0845 0.8163; 0.2755 0.0909 0.5867; 0.4102 0.1242 0.3618; 0.3335 0.0967 0.0521; 0.1267 0.8705 0.8652; 0.1452 0.8657 0.6314; 0.1112 0.8709 0.3766; 0.1318 0.8692 0.1211; 0.1787 0.6379 0.8291; 0.0695 0.6360 0.5794; 0.1818 0.6534 0.3208; 0.0678 0.6480 0.0735; 0.1158 0.3879 0.8805; 0.1337 0.3545 0.6264; 0.1279 0.4036 0.3770; 0.1371 0.4008 0.1262; 0.1626 0.1425 0.8465; 0.1076 0.1587 0.3859; 0.1043 0.1593 0.1245"}}, "notes_on_the_results": {"doubts": ["The polar phase's ions don't respond linearly to fields of ±1 MV/cm in r²SCAN+rVV10, so its linear values may hold only for much smaller ones.", "The polar phase's ions don't respond linearly to strains of ±0.5% in r²SCAN+rVV10, so its linear values may hold only for much smaller ones.", "The methods disagree widely on the polar phase's e33, in C/m²: from -1.43 to -0.49.", "In every method the tetragonal cell has distorted with the cell's own period, and only 29 to 33% of the Hf and Zr that could have eight bonds keep them. That can halve its permittivity."]}, "run_times": ["one phase's search with PET-MAD, and its r²SCAN+rVV10 relaxations in our DFT code, 6 runs (94 atoms): 1,276 to 6,387 s each on 8 vCPUs (AMD EPYC, Intel Xeon).", "r²SCAN+rVV10 relaxations and responses to fields and strains, for 3 phases, in our DFT code (94 atoms): 3,008 s on 16 vCPUs (AMD EPYC).", "the phases relaxed again in r²SCAN, in our DFT code, with steps from PET-MAD (94 atoms): 122 s on 8 vCPUs (AMD EPYC).", "r²SCAN relaxations and responses to fields and strains, for 3 phases, in our DFT code (94 atoms): 2,689 s on 16 vCPUs (Intel Xeon).", "the phases relaxed again in PBEsol, in our DFT code, with steps from PET-MAD (94 atoms): 173 s on 8 vCPUs (AMD EPYC 9755).", "PBEsol relaxations and responses to fields and strains, for 3 phases, in our DFT code (94 atoms): 1,893 s on 16 vCPUs (Intel Xeon).", "the phases relaxed again in LDA, in our DFT code, with steps from PET-MAD (94 atoms): 363 s on 8 vCPUs (Intel Xeon).", "LDA relaxations and responses to fields and strains, for 3 phases, in our DFT code (94 atoms): 1,000 s on 16 vCPUs (AMD EPYC).", "HSE06 relaxations and responses to fields and strains, for 3 phases, in our DFT code (94 atoms): 427 s on one H100."]}